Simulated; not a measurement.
{"material": "amorphous Hf₅₁Sr₃₃La₁₆ oxide", "family": "amorphous high-κ oxides", "design": {"base": "Hf", "second": "Sr", "second_percent": 33, "third": "La", "third_percent": 16, "fourth": null, "fourth_percent": 0, "nitrogen": 0}, "nominal_atomic_percent": {"Hf": 19.69, "La": 6.18, "O": 61.39, "Sr": 12.74}, "method": "One cell of this glass, which learned potentials quenched from the melt and DFT then relaxed. One cell's values scatter about the glass's. Springs kept the hot anions from pairing. So fast a quench leaves more disorder than a real glass has, and the composition may really crystallise or unmix. VASP then calculated the cells in r²SCAN+rVV10 at one k-point, without spin. A cell counts as relaxed if no force is over 0.15 eV/Å. A learned potential proposes how the ions follow a strain or a field, and directions in which it slides are pinned. That can leave one cell's modulus a fifth too high. The moduli are Voigt's averages, an upper bound. Neighbours are counted within 1.32 times the cation's usual distance to its three nearest anions, and their means are over the cations. The mean bond length averages each kind of bond's median. The formation energy is from the elements' crystals and molecules, whose runs had their own cutoff and k-meshes, with no correction. The electrons' responses are plain r²SCAN's. The spectrum is of independent electrons on a finer mesh, with the empty bands raised by HSE06's shift. Tauc's line is fitted where α is 30,000 to 200,000 per cm, and no gap is given where it ends well below the cells' lowest transitions. The index is at 633 nm, from ε∞ in a finite field, with that spectrum's dispersion.", "check_against_measurements": {"summary": "Against measurements on dense films and bulk glasses of oxides and oxynitrides, this method's mean error, and its root-mean-square error in a change, were: density 1% low and 5% (45 cases); Young's modulus 18% low and 21% (29 cases); index 1% high and 3% (34 cases); dielectric constant κ 3% low and 37% (76 cases); Tauc gap 13% low and 23% (31 cases, and 1 with no value). Over amorphous materials of all sorts, they were 1% high and 2% for 50 bond lengths, and 1% high and 13% for 53 coordination numbers. No formation energy or thermal conductivity was compared.", "properties": {"density": {"bar": "met", "least_change_taken_as_resolved": "12%"}, "Young's modulus": {"bar": "missed, with an error in a change of 21% (23% among films), against a bar of 11% and 64% for predicting no change", "least_change_taken_as_resolved": "26%"}, "refractive index": {"bar": "missed, with an error in a change of 4.1% among films, against a bar of 3.5% and 19% for predicting no change", "least_change_taken_as_resolved": "7%"}, "dielectric constant κ": {"bar": "missed, with an error in a change of 37% (45% among films), against a bar of 15% and 90% for predicting no change", "least_change_taken_as_resolved": "57%"}, "Tauc gap": {"bar": "missed, with an error in a change of 23%, against a bar of 9% and 39% for predicting no change", "least_change_taken_as_resolved": "26%"}, "mean bond length": {"bar": "missed, with an error in a change of 2.7% among films, against a bar of 2% and 22% for predicting no change", "least_change_taken_as_resolved": "4%"}, "mean coordination number": {"bar": "missed, with an error in a change of 13% (15% among films), against a bar of 10% and 69% for predicting no change", "least_change_taken_as_resolved": "17%"}}}, "atoms_in_the_cell": {"Hf": 19, "La": 6, "O": 59, "Sr": 12}, "density_g_per_cm3": 7.201, "youngs_modulus_gpa": 75.776, "mean_coordination": 6.297, "mean_bond_length_angstrom": 2.311, "formation_energy_ev_per_atom": -3.589, "static_dielectric_constant": 18.457, "refractive_index": 1.97, "tauc_gap_ev": 5.136, "bulk_modulus_gpa": 84.777, "shear_modulus_gpa": 28.044, "electronic_dielectric_constant": 3.769, "hse06_gap_between_levels_at_gamma_ev": 4.566, "failures": [], "structure_from_the_learned_potential": {"cubic_cell_side_angstrom": 11.303, "positions_angstrom": {"Hf": [[8.853, 6.094, 5.409], [10.312, 10.022, 9.063], [8.369, 4.554, 9.703], [3.983, 2.641, 5.343], [7.146, 2.179, 0.15], [10.188, 2.949, 4.878], [10.877, 7.426, 10.95], [10.45, 5.733, 2.761], [7.601, 6.101, 1.159], [7.031, 10.788, 8.523], [10.004, 2.81, 1.172], [1.557, 4.693, 4.914], [9.483, 0.123, 6.283], [4.731, 11.071, 10.544], [4.238, 10.318, 6.779], [10.423, 2.072, 8.77], [7.135, 9.449, 5.518], [4.971, 8.388, 0.466], [1.078, 4.162, 10.933]], "La": [[2.05, 8.86, 2.748], [0.233, 8.279, 6.212], [6.997, 7.382, 8.492], [7.006, 2.994, 7.092], [2.91, 1.901, 1.581], [2.751, 7.724, 9.259]], "O": [[10.784, 4.89, 5.331], [1.164, 5.812, 3.149], [2.93, 3.983, 0.199], [5.246, 10.484, 1.103], [9.739, 0.953, 4.474], [10.952, 4.761, 0.928], [5.921, 5.499, 2.031], [4.964, 0.109, 8.464], [8.098, 4.05, 0.76], [9.658, 6.094, 9.897], [1.932, 11.077, 2.197], [8.264, 5.89, 3.263], [7.237, 5.155, 7.998], [3.537, 1.563, 3.714], [1.002, 8.209, 0.845], [7.336, 9.701, 3.534], [1.111, 6.03, 10.153], [9.682, 6.921, 6.965], [3.604, 4.499, 4.32], [3.374, 0.774, 6.283], [8.44, 9.374, 8.679], [1.79, 6.237, 6.265], [2.247, 3.374, 6.304], [8.897, 0.626, 8.372], [0.731, 2.901, 4.116], [8.353, 4.02, 5.395], [0.596, 2.322, 0.752], [4.646, 6.706, 8.443], [11.297, 0.402, 9.587], [4.028, 6.808, 11.105], [6.804, 0.475, 10.374], [9.653, 7.02, 1.352], [10.64, 1.901, 6.687], [5.94, 2.374, 4.977], [7.377, 0.051, 6.46], [6.058, 9.334, 7.355], [9.705, 3.688, 2.979], [9.369, 3.715, 8.138], [7.154, 7.354, 5.67], [0.659, 9.553, 4.394], [4.749, 3.461, 7.242], [10.22, 7.195, 4.251], [10.042, 9.378, 11.026], [5.054, 9.808, 5.003], [0.25, 8.424, 9.117], [10.985, 10.412, 7.16], [9.151, 9.561, 5.553], [3.447, 9.5, 10.657], [6.085, 9.304, 10.09], [6.747, 3.177, 9.754], [9.498, 2.794, 10.471], [6.836, 7.979, 1.213], [0.801, 3.24, 9.167], [3.224, 1.025, 10.695], [7.014, 6.001, 10.529], [2.798, 9.129, 7.226], [4.119, 8.002, 2.273], [8.608, 1.308, 1.314], [5.65, 2.183, 1.374]], "Sr": [[11.234, 5.342, 7.925], [7.822, 10.082, 0.584], [2.872, 2.026, 8.342], [1.384, 0.595, 4.657], [4.935, 4.834, 9.985], [5.64, 0.278, 3.291], [9.745, 9.336, 3.261], [4.247, 5.779, 6.419], [7.044, 3.669, 3.246], [3.473, 5.61, 1.955], [6.053, 7.503, 3.479], [1.277, 10.654, 11.262]]}}, "structure_relaxed_by_dft": {"cubic_cell_side_angstrom": 11.278, "positions_angstrom": {"Hf": [[8.828, 6.081, 5.393], [10.304, 10.012, 9.042], [8.332, 4.525, 9.682], [3.97, 2.657, 5.352], [7.129, 2.176, 0.156], [10.151, 2.941, 4.86], [10.852, 7.413, 10.923], [10.425, 5.715, 2.767], [7.598, 6.088, 1.146], [7.032, 10.746, 8.533], [9.977, 2.798, 1.176], [1.549, 4.679, 4.921], [9.457, 0.122, 6.266], [4.736, 11.057, 10.528], [4.249, 10.279, 6.774], [10.388, 2.065, 8.751], [7.129, 9.422, 5.508], [4.958, 8.371, 0.439], [1.065, 4.137, 10.915]], "La": [[2.058, 8.858, 2.741], [0.232, 8.259, 6.201], [7.031, 7.354, 8.48], [6.972, 2.968, 7.077], [2.909, 1.905, 1.581], [2.736, 7.678, 9.229]], "O": [[10.746, 4.889, 5.311], [1.164, 5.818, 3.167], [2.916, 3.978, 0.203], [5.23, 10.455, 1.117], [9.715, 0.942, 4.447], [10.915, 4.742, 0.938], [5.919, 5.488, 2.041], [4.973, 0.111, 8.454], [8.085, 4.036, 0.751], [9.605, 6.084, 9.896], [1.904, 11.065, 2.192], [8.253, 5.878, 3.261], [7.198, 5.123, 7.974], [3.533, 1.573, 3.715], [1.021, 8.177, 0.831], [7.348, 9.687, 3.514], [1.085, 6.014, 10.135], [9.622, 6.914, 6.97], [3.589, 4.503, 4.346], [3.407, 0.758, 6.274], [8.446, 9.336, 8.656], [1.805, 6.193, 6.304], [2.162, 3.255, 6.25], [8.883, 0.61, 8.371], [0.702, 2.916, 4.055], [8.323, 4.006, 5.385], [0.588, 2.307, 0.718], [4.649, 6.718, 8.407], [0.052, 0.417, 9.518], [4.022, 6.778, 11.067], [6.814, 0.463, 10.374], [9.626, 7.006, 1.348], [10.585, 1.898, 6.669], [5.931, 2.363, 4.974], [7.362, 0.054, 6.446], [6.061, 9.308, 7.339], [9.654, 3.678, 2.974], [9.347, 3.714, 8.118], [7.109, 7.317, 5.654], [0.682, 9.557, 4.405], [4.698, 3.496, 7.218], [10.19, 7.201, 4.25], [10.047, 9.396, 11.014], [5.054, 9.766, 4.987], [0.24, 8.39, 9.085], [10.97, 10.391, 7.14], [9.136, 9.531, 5.543], [3.454, 9.477, 10.603], [6.094, 9.294, 10.072], [6.718, 3.148, 9.724], [9.436, 2.747, 10.45], [6.822, 7.955, 1.187], [0.783, 3.247, 9.137], [3.211, 1.016, 10.669], [6.976, 5.97, 10.501], [2.801, 9.085, 7.203], [4.116, 7.98, 2.26], [8.573, 1.305, 1.35], [5.613, 2.168, 1.368]], "Sr": [[11.184, 5.34, 7.921], [7.813, 10.069, 0.649], [2.814, 1.989, 8.319], [1.389, 0.626, 4.68], [4.903, 4.807, 9.893], [5.635, 0.283, 3.307], [9.776, 9.372, 3.255], [4.332, 5.885, 6.34], [7.029, 3.654, 3.233], [3.473, 5.609, 1.939], [6.061, 7.514, 3.445], [1.277, 10.639, 11.231]]}}, "run_times": ["melt and quench on the learned potential PET-MAD-S 1.6 (with VASP's single points, to correct its pressure), 6 runs (96 to 101 atoms): 7,410 to 14,686 s each on 4 vCPUs (AMD EPYC).", "r²SCAN+rVV10 relaxation in VASP, 6 runs (96 to 101 atoms): 709 to 7,713 s each on 16 vCPUs (AMD EPYC).", "r²SCAN response to a field in VASP, 4 runs (96 to 101 atoms): 2,326 to 5,450 s each on 16 vCPUs (AMD EPYC).", "r²SCAN+rVV10 force constants in VASP, 4 runs (96 to 101 atoms): 725 to 1,632 s each on 16 vCPUs (AMD EPYC).", "r²SCAN+rVV10 elastic constants in VASP, 5 runs (96 to 101 atoms): 1,540 to 2,509 s each on 16 vCPUs (AMD EPYC, Intel Xeon).", "HSE06 levels in VASP, 4 runs (96 to 101 atoms): 330 to 546 s each on 16 vCPUs (AMD EPYC, Intel Xeon).", "r²SCAN optical spectrum in VASP, 4 runs (96 to 101 atoms): 794 to 1,501 s each on 16 vCPUs (AMD EPYC, Intel Xeon).", "r²SCAN+rVV10 elastic constants in VASP, with no result: 2,000 s on 16 vCPUs (AMD EPYC)."]}